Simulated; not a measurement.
{"material": "amorphous SiO₂/largely crystalline HfO₂ with an oxide layer of 75% Zr and 25% Ta", "family": "dipole layers between amorphous silica and largely crystalline hafnia", "design": {"dopant": "Zr", "codopant": "Ta", "share": 25}, "added_cations_1e14_per_cm2": {"Ta": 1.81, "Zr": 5.44}, "method": "Learned potentials made this structure. NEP89 quenched the two films, and PET-MAD relaxed them, and then, with every mass set to 25 u, melted the middle of the stack at 5000 K, held it at 3200 K for 4.5 ps, cooled it to 1400 K in 9 ps and then to 100 K, and relaxed it. r²SCAN at 500 eV (PAW, Γ point, dipole correction) then relaxed it for up to 12 steps, towards 0.12 eV/Å. Atoms tagged 0 stayed where the potentials put them, and those tagged 2 moved as one body. The undoped stacks' and crystalline oxides' values were calculated beforehand in the DFT code, with the same PAW files. A threshold shift is the vacuum step of a blank, which is the same stack with a layer of HfO₂, less this stack's.", "check_against_measurements": "This method missed its check: for six elements, differences between mean shifts were 0.32 V off, where 0.25 was allowed and predicting no change gives 0.44. That supports a large change's direction, and not its size. The other quantities are unchecked. No measured shift was compared for Zr.", "limits": "There is no silicon channel, gate metal or fixed charge, and the layer was put at the interface by hand. The potentials have no explicit long-range electrostatics. PET-MAD's energies favour large dipoles more than r²SCAN's do, so it probably exaggerates differences between layers. The slab's free faces can set its gap. The melt's height is fixed by an assumed volume for each oxide, which the added thickness mostly repeats.", "note": "This is one small glass. Its step scatters from glass to glass by 0.6 to 1.2 V, depending on the layer, so only the mean of many is a prediction. A state's shares are as the DFT code divides it among the atoms, and another division would give other shares.", "zero_of_the_shifts": "The blank only adds HfO₂ to HfO₂, which should shift nothing, yet its vacuum step lies 0.26 ± 0.05 V from that of the stack with no layer, for an unknown cause. So the zero of these shifts is unsure by about that much, and those from the blank were mostly more negative than the measured ones. This layer's mean shift is negative from the blank and positive from the stack with no layer, so the calculation doesn't show which way it moves a threshold.", "threshold_shift_of_all_cells_V": {"mean": -0.126, "standard_error": 0.059, "cells": 127, "mean_from_the_stack_with_no_layer": 0.139}, "r2SCAN": {"vacuum_step_hafnia_less_silica_eV": -1.582, "slab_gap_eV": 4.059, "highest_filled_state_shares": {"O": 0.95, "Si": 0.03, "Hf": 0.0, "Zr": 0.01, "Ta": 0.0}, "lowest_empty_state_shares": {"O": 0.34, "Si": 0.0, "Hf": 0.28, "Zr": 0.21, "Ta": 0.17}, "threshold_shift_V": -0.248, "largest_force_left_eV_per_angstrom": 0.108, "dopants": {"Ta": {"effective_coordination_number": 5.03, "oxygen_bond_angstrom": 1.954, "share_of_its_oxygens_on_Si": 0.0, "share_of_its_oxygens_on_Hf": 0.73}, "Zr": {"effective_coordination_number": 4.76, "oxygen_bond_angstrom": 2.051, "share_of_its_oxygens_on_Si": 0.3, "share_of_its_oxygens_on_Hf": 0.43}}, "Si_O_Si_bridges": 43, "oxygens_on_one_Si": 10, "O_O_bonds": 0}, "structure_from_the_learned_potentials": {"cell_angstrom": [10.5, 10.5, 29.0], "elements": "O O Si O O Si O O O O Si Si O Si O O Si Si Si O Si O O O Si Si O O O O Si Si O O O O Si O O O O O Si O Si Si O Si O O O O Si O O O O O O O O Si O Si Si Si O O Si O O O O O Hf O O O O O O Hf Hf Hf Hf O Hf Hf O O O O O O O Hf O Hf O O O O O O Hf O Hf Hf O O Hf O Hf O O O O O Hf Hf Hf O O Hf O O O Hf O O O Hf Hf O O Hf O O O O Hf Hf O O O O O O O Zr O O O Ta O O O O O O Zr Ta O Zr Zr Zr O O Zr", "tags": "1001110011011110011100101001010001101000000101000011000101100111111101012112212121111221111122222121122112221122212211111111222211122122121122221111111111111111111111111", "positions_angstrom": [[1.331, 5.824, 11.032], [4.109, 6.675, 7.28], [1.584, 4.051, 7.803], [9.116, 9.199, 12.016], [6.469, 6.408, 11.055], [1.476, 4.233, 10.926], [2.352, 7.379, 5.527], [8.678, 5.124, 7.42], [3.766, 2.046, 10.092], [8.853, 3.355, 9.517], [1.629, 8.667, 6.248], [6.016, 7.067, 12.485], [6.972, 4.049, 17.891], [1.47, 9.142, 9.337], [5.108, 8.355, 12.139], [1.655, 8.47, 7.874], [7.398, 9.168, 8.336], [2.679, 0.219, 14.113], [9.249, 9.948, 10.589], [5.265, 4.028, 10.689], [3.836, 0.393, 6.105], [2.869, 3.189, 7.335], [2.801, 3.794, 11.802], [0.127, 3.354, 7.639], [2.606, 6.862, 11.138], [7.943, 5.652, 6.056], [7.91, 9.407, 5.236], [10.418, 9.278, 9.714], [6.96, 10.434, 7.416], [9.37, 8.333, 14.522], [5.672, 6.67, 7.7], [6.789, 10.482, 5.796], [5.194, 10.15, 5.555], [2.137, 0.109, 9.387], [9.59, 6.551, 12.553], [5.534, 3.272, 6.462], [8.928, 7.934, 13.017], [0.074, 8.82, 5.76], [6.182, 8.06, 8.396], [6.534, 6.389, 6.369], [7.602, 4.289, 5.184], [2.514, 9.981, 5.853], [3.943, 3.288, 6.106], [4.607, 10.171, 10.299], [9.007, 8.393, 5.962], [4.871, 9.943, 11.929], [3.984, 0.674, 7.711], [2.973, 6.073, 6.274], [8.116, 2.613, 7.087], [3.692, 1.853, 5.351], [3.753, 1.433, 17.799], [1.753, 3.96, 9.396], [9.042, 3.619, 7.935], [3.614, 4.779, 5.452], [7.008, 1.477, 5.151], [2.211, 8.23, 10.424], [8.846, 6.849, 5.409], [0.08, 3.527, 11.513], [8.06, 2.726, 11.951], [8.65, 8.45, 7.56], [5.913, 5.393, 8.668], [3.678, 0.617, 9.338], [9.598, 1.04, 10.73], [9.257, 2.622, 10.902], [4.195, 3.008, 11.321], [5.387, 5.537, 10.214], [7.317, 7.579, 13.353], [4.895, 2.48, 12.643], [7.038, 2.917, 5.921], [7.856, 9.698, 9.781], [1.665, 5.462, 7.025], [3.909, 6.237, 10.35], [0.465, 5.986, 23.843], [9.671, 4.535, 18.033], [3.003, 4.34, 19.702], [8.105, 7.728, 21.834], [5.385, 0.732, 22.029], [1.486, 4.875, 14.136], [8.15, 2.476, 23.788], [10.214, 10.282, 16.512], [0.46, 2.486, 23.848], [7.51, 0.408, 19.88], [5.137, 7.674, 19.668], [10.463, 2.578, 18.19], [2.912, 2.673, 16.43], [0.458, 9.489, 23.849], [6.858, 4.227, 23.415], [8.35, 7.699, 19.684], [2.174, 9.514, 18.167], [1.819, 3.395, 18.312], [9.202, 9.607, 20.211], [4.16, 5.973, 20.233], [8.105, 4.225, 21.83], [8.15, 9.473, 23.794], [5.384, 4.232, 22.025], [1.607, 7.738, 23.42], [0.135, 0.734, 22.032], [2.997, 0.558, 19.479], [2.855, 7.743, 21.833], [3.951, 2.428, 20.124], [3.516, 10.371, 12.763], [8.105, 0.724, 21.836], [5.384, 7.735, 22.028], [9.455, 2.793, 20.006], [5.592, 2.503, 18.343], [0.133, 7.737, 22.033], [4.269, 2.483, 22.315], [6.856, 7.728, 23.418], [8.041, 0.863, 14.756], [6.252, 0.548, 18.317], [1.605, 0.737, 23.423], [8.155, 5.972, 23.789], [9.521, 2.482, 22.317], [4.318, 4.217, 18.116], [5.708, 2.48, 23.843], [2.901, 9.488, 23.793], [3.912, 4.25, 15.577], [0.973, 0.979, 19.21], [8.063, 4.25, 19.631], [4.881, 5.666, 16.741], [3.375, 5.565, 13.935], [6.842, 2.482, 19.938], [4.135, 9.515, 20.149], [0.074, 9.847, 18.414], [2.856, 4.235, 21.829], [2.906, 5.987, 23.784], [2.903, 2.49, 23.791], [9.523, 5.981, 22.316], [4.372, 7.42, 17.82], [3.3, 1.478, 14.937], [0.06, 7.947, 19.158], [9.519, 9.484, 22.32], [6.854, 0.727, 23.42], [8.774, 0.564, 18.343], [5.712, 5.981, 23.839], [4.273, 5.984, 22.311], [6.747, 8.993, 19.792], [0.135, 4.232, 22.031], [1.508, 5.672, 19.471], [6.656, 6.013, 16.053], [1.61, 4.235, 23.418], [4.268, 9.484, 22.318], [5.708, 9.48, 23.846], [2.856, 0.741, 21.836], [5.23, 5.91, 13.27], [6.75, 6.411, 19.535], [1.113, 0.592, 13.819], [6.83, 3.637, 14.441], [6.175, 0.208, 12.479], [2.712, 8.232, 16.65], [2.711, 9.443, 15.156], [7.247, 9.29, 16.412], [6.256, 2.013, 16.421], [7.564, 0.649, 16.667], [9.286, 5.909, 20.163], [9.545, 3.144, 14.366], [1.198, 6.906, 16.888], [3.7, 6.777, 15.501], [0.964, 2.249, 16.289], [2.787, 6.998, 12.715], [6.766, 1.992, 13.262], [0.194, 6.239, 18.328], [8.806, 7.208, 17.675], [8.074, 7.525, 15.816], [10.172, 1.262, 15.012], [7.96, 4.026, 15.899], [8.92, 2.311, 16.744], [9.111, 5.618, 15.249], [10.152, 4.919, 13.635]]}, "structure_after_r2SCAN": {"cell_angstrom": [10.5, 10.5, 29.0], "elements": "O O Si O O Si O O O O Si Si O Si O O Si Si Si O Si O O O Si Si O O O O Si Si O O O O Si O O O O O Si O Si Si O Si O O O O Si O O O O O O O O Si O Si Si Si O O Si O O O O O Hf O O O O O O Hf Hf Hf Hf O Hf Hf O O O O O O O Hf O Hf O O O O O O Hf O Hf Hf O O Hf O Hf O O O O O Hf Hf Hf O O Hf O O O Hf O O O Hf Hf O O Hf O O O O Hf Hf O O O O O O O Zr O O O Ta O O O O O O Zr Ta O Zr Zr Zr O O Zr", "tags": "1001110011011110011100101001010001101000000101000011000101100111111101012112212121111221111122222121122112221122212211111111222211122122121122221111111111111111111111111", "positions_angstrom": [[1.321, 5.812, 11.022], [4.109, 6.675, 7.28], [1.584, 4.051, 7.803], [9.115, 9.192, 11.989], [6.468, 6.387, 11.044], [1.479, 4.225, 10.913], [2.352, 7.379, 5.527], [8.678, 5.124, 7.42], [3.758, 2.025, 10.092], [8.849, 3.36, 9.515], [1.629, 8.667, 6.248], [6.011, 7.053, 12.464], [6.936, 4.014, 17.797], [1.468, 9.142, 9.331], [5.11, 8.341, 12.116], [1.655, 8.47, 7.874], [7.398, 9.168, 8.336], [2.654, 0.181, 14.033], [9.249, 9.949, 10.57], [5.255, 4.014, 10.68], [3.836, 0.393, 6.105], [2.869, 3.189, 7.335], [2.8, 3.791, 11.796], [0.127, 3.354, 7.639], [2.598, 6.853, 11.123], [7.943, 5.652, 6.056], [7.91, 9.407, 5.236], [10.415, 9.284, 9.695], [6.96, 10.434, 7.416], [9.399, 8.286, 14.456], [5.672, 6.67, 7.7], [6.789, 10.482, 5.796], [5.194, 10.15, 5.555], [2.135, 0.106, 9.39], [9.553, 6.516, 12.465], [5.534, 3.272, 6.462], [8.929, 7.906, 12.957], [0.074, 8.82, 5.76], [6.182, 8.06, 8.396], [6.534, 6.389, 6.369], [7.602, 4.289, 5.184], [2.514, 9.981, 5.853], [3.943, 3.288, 6.106], [4.618, 10.142, 10.253], [9.007, 8.393, 5.962], [4.869, 9.923, 11.878], [3.984, 0.674, 7.711], [2.973, 6.073, 6.274], [8.116, 2.613, 7.087], [3.692, 1.853, 5.351], [3.715, 1.416, 17.708], [1.775, 3.958, 9.391], [9.042, 3.619, 7.935], [3.614, 4.779, 5.452], [7.008, 1.477, 5.151], [2.2, 8.221, 10.415], [8.846, 6.849, 5.409], [0.087, 3.509, 11.49], [8.063, 2.734, 11.937], [8.65, 8.45, 7.56], [5.913, 5.393, 8.668], [3.677, 0.604, 9.326], [9.599, 1.04, 10.718], [9.257, 2.617, 10.888], [4.188, 2.994, 11.308], [5.379, 5.524, 10.205], [7.319, 7.57, 13.321], [4.873, 2.477, 12.64], [7.038, 2.917, 5.921], [7.853, 9.707, 9.776], [1.665, 5.462, 7.025], [3.899, 6.222, 10.34], [0.415, 5.96, 23.749], [9.634, 4.506, 17.94], [2.98, 4.319, 19.613], [8.055, 7.701, 21.74], [5.335, 0.706, 21.936], [1.464, 4.841, 14.093], [8.1, 2.449, 23.695], [10.17, 10.25, 16.42], [0.41, 2.46, 23.754], [7.481, 0.389, 19.786], [5.105, 7.657, 19.589], [10.451, 2.563, 18.095], [2.884, 2.647, 16.335], [0.408, 9.462, 23.756], [6.807, 4.2, 23.322], [8.314, 7.673, 19.59], [2.132, 9.481, 18.077], [1.795, 3.386, 18.209], [9.177, 9.581, 20.119], [4.124, 5.951, 20.14], [8.055, 4.198, 21.737], [8.1, 9.446, 23.701], [5.334, 4.206, 21.932], [1.557, 7.711, 23.327], [0.085, 0.708, 21.938], [2.951, 0.529, 19.376], [2.805, 7.717, 21.74], [3.909, 2.398, 20.035], [3.504, 10.351, 12.687], [8.055, 0.697, 21.742], [5.334, 7.709, 21.934], [9.41, 2.752, 19.908], [5.558, 2.47, 18.257], [0.083, 7.71, 21.94], [4.219, 2.456, 22.221], [6.806, 7.701, 23.325], [8.032, 0.841, 14.67], [6.21, 0.523, 18.246], [1.555, 0.71, 23.33], [8.104, 5.945, 23.695], [9.47, 2.455, 22.224], [4.299, 4.201, 18.04], [5.658, 2.454, 23.749], [2.851, 9.462, 23.7], [3.918, 4.214, 15.501], [0.935, 0.954, 19.108], [8.024, 4.218, 19.538], [4.881, 5.636, 16.671], [3.364, 5.506, 13.872], [6.793, 2.465, 19.858], [4.095, 9.491, 20.051], [0.04, 9.81, 18.317], [2.806, 4.208, 21.736], [2.856, 5.961, 23.69], [2.853, 2.464, 23.698], [9.472, 5.954, 22.223], [4.364, 7.391, 17.737], [3.269, 1.442, 14.857], [0.044, 7.916, 19.09], [9.468, 9.457, 22.227], [6.804, 0.701, 23.327], [8.732, 0.512, 18.249], [5.662, 5.954, 23.746], [4.223, 5.957, 22.218], [6.718, 8.97, 19.713], [0.084, 4.205, 21.938], [1.457, 5.619, 19.436], [6.651, 6.007, 15.989], [1.56, 4.208, 23.325], [4.218, 9.458, 22.225], [5.657, 9.454, 23.753], [2.806, 0.715, 21.743], [5.226, 5.898, 13.25], [6.716, 6.384, 19.442], [1.091, 0.552, 13.728], [6.834, 3.623, 14.394], [6.168, 0.204, 12.419], [2.712, 8.194, 16.564], [2.698, 9.403, 15.065], [7.217, 9.268, 16.312], [6.223, 1.964, 16.325], [7.545, 0.619, 16.577], [9.249, 5.879, 20.071], [9.548, 3.13, 14.314], [1.202, 6.861, 16.844], [3.663, 6.722, 15.44], [0.945, 2.199, 16.208], [2.783, 6.98, 12.699], [6.753, 1.977, 13.227], [0.173, 6.211, 18.27], [8.786, 7.198, 17.599], [8.071, 7.502, 15.731], [10.153, 1.23, 14.924], [7.972, 4.016, 15.841], [8.899, 2.268, 16.659], [9.106, 5.608, 15.186], [10.136, 4.901, 13.572]]}, "run_times": ["melt and quench of 2 cells with the learned potential PET-MAD, 64 runs (169 atoms): 3,575 to 5,745 s each on 4 vCPUs (AMD EPYC).", "r²SCAN relaxation, 128 runs (169 atoms): 101 to 1,097 s each on 16 vCPUs (AMD EPYC, Intel Xeon).", "HSE06 single point, 4 runs (169 atoms): 649 to 826 s each on 16 vCPUs (AMD EPYC, Intel Xeon)."]}